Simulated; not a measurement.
{"material": "amorphous SiO₂/largely crystalline HfO₂ with an oxide layer of 50% Al and 50% Eu", "family": "dipole layers between amorphous silica and largely crystalline hafnia", "design": {"dopant": "Eu", "codopant": "Al", "share": 50}, "added_cations_1e14_per_cm2": {"Al": 3.63, "Eu": 3.63}, "method": "Learned potentials made this structure. NEP89 quenched the two films, and PET-MAD relaxed them, and then, with every mass set to 25 u, melted the middle of the stack at 5000 K, held it at 3200 K for 4.5 ps, cooled it to 1400 K in 9 ps and then to 100 K, and relaxed it. r²SCAN in VASP at 420 eV (PAW, Γ point, dipole correction) then relaxed it for up to 12 steps, towards 0.12 eV/Å. Atoms tagged 0 stayed where the potentials put them, and those tagged 2 moved as one body. A threshold shift is the vacuum step of a blank, which is the same stack with a layer of HfO₂, less this stack's. The learned potential is poor for open 4f shells, so it melted Y in place of Eu, and only the DFT relaxation tells the two apart. There Eu is trivalent, with its 4f electrons held in the core, so their levels are left out of the gap. Our DFT code has no PAW file of Eu, Gd or Yb with 4f in the core, so VASP calculated these cells. The undoped ones are our DFT code's.", "check_against_measurements": "This method missed its check: for six elements, differences between mean shifts were 0.32 V off, where 0.25 was allowed and predicting no change gives 0.44. That supports a large change's direction, and not its size. The other quantities are unchecked. Measured with Al alone, in other stacks: +40 mV for each 10¹⁴/cm² (Suarez-Segovia et al., IEEE Electron Device Letters), and +0.12 V for 0.56 nm of its oxide (Zheng et al., IEEE Transactions on Electron Devices, 2022). No measured shift was compared for Eu.", "limits": "There is no silicon channel, gate metal or fixed charge, and the layer was put at the interface by hand. The potentials have no explicit long-range electrostatics. PET-MAD's energies favour large dipoles more than r²SCAN's do, so it probably exaggerates differences between layers. The slab's free faces can set its gap. The melt's height is fixed by an assumed volume for each oxide, which the added thickness mostly repeats.", "note": "This is one small glass. Its step scatters from glass to glass by 0.6 to 1.2 V, depending on the layer, so only the mean of many is a prediction. A state's shares are of its weight inside VASP's PAW spheres, and another division would give other shares.", "zero_of_the_shifts": "The blank only adds HfO₂ to HfO₂, which should shift nothing, yet its vacuum step lies 0.26 ± 0.05 V from that of the stack with no layer, for an unknown cause. So the zero of these shifts is unsure by about that much, and those from the blank were mostly more negative than the measured ones. This layer's mean shift is negative from the blank and positive from the stack with no layer, so the calculation doesn't show which way it moves a threshold.", "threshold_shift_of_all_cells_V": {"mean": -0.202, "standard_error": 0.072, "cells": 128, "mean_from_the_stack_with_no_layer": 0.062}, "r2SCAN": {"vacuum_step_hafnia_less_silica_eV": -0.749, "slab_gap_eV": 4.493, "highest_filled_state_shares": {"O": 0.95, "Si": 0.0, "Hf": 0.05, "Al": 0.0, "Eu": 0.0}, "lowest_empty_state_shares": {"O": 0.14, "Si": 0.0, "Hf": 0.84, "Al": 0.0, "Eu": 0.02}, "threshold_shift_V": -1.178, "largest_force_left_eV_per_angstrom": 0.882, "dopants": {"Al": {"effective_coordination_number": 4.2, "oxygen_bond_angstrom": 1.795, "share_of_its_oxygens_on_Si": 0.2, "share_of_its_oxygens_on_Hf": 0.53}, "Eu": {"effective_coordination_number": 5.72, "oxygen_bond_angstrom": 2.335, "share_of_its_oxygens_on_Si": 0.41, "share_of_its_oxygens_on_Hf": 0.55}}, "Si_O_Si_bridges": 45, "oxygens_on_one_Si": 7, "O_O_bonds": 0}, "structure_from_the_learned_potentials": {"cell_angstrom": [10.5, 10.5, 28.0], "elements": "O O O O Si O O Si Si Si O O Si O O O O Si Si O O O O O Si Si O Si O O O O O Si Si Si O Si Si Si Si O O O O O O Si O O O O O O O O O O Si Si Si O O Si O O Si O O O Si O O O O O Hf O O Hf O O O O Hf O O O O O O O Hf O Hf O Hf O O Hf O O Hf Hf Hf Hf O Hf Hf O O Hf O O Hf O O O O O O Hf Hf O Hf O O O O O Hf Hf Hf O O Hf O Hf O O Hf O O O Al O O Al O O Al O O O Eu O Al Eu O Eu O O O Eu", "tags": "10110100000110001001000101100101011111111000110110010101111011101001000121111222212212211111221112221112111221121212212121112112121222221221122211111111111111111111", "positions_angstrom": [[2.101, 6.123, 10.418], [8.428, 9.501, 7.151], [1.32, 2.492, 9.277], [9.249, 5.452, 12.73], [6.46, 1.243, 5.675], [8.499, 7.533, 11.479], [7.334, 5.438, 5.392], [0.918, 10.482, 6.189], [5.293, 10.36, 7.919], [8.407, 6.592, 5.85], [3.147, 2.494, 5.758], [4.579, 7.406, 15.476], [7.035, 8.04, 11.009], [2.041, 4.934, 5.728], [6.105, 4.55, 7.641], [6.341, 0.931, 7.267], [5.162, 10.375, 9.536], [0.314, 2.493, 8.002], [7.405, 8.448, 7.847], [1.691, 9.962, 10.04], [0.814, 1.424, 6.911], [8.409, 8.034, 5.02], [5.873, 8.886, 7.458], [4.938, 5.271, 9.804], [0.693, 5.272, 6.596], [5.106, 10.294, 11.156], [5.356, 1.341, 11.701], [3.574, 0.929, 5.803], [9.287, 2.164, 8.395], [5.292, 2.737, 9.425], [3.861, 0.274, 7.279], [3.679, 9.824, 11.724], [2.281, 0.068, 5.291], [0.514, 9.482, 9.022], [2.224, 5.258, 11.847], [8.932, 5.958, 11.216], [1.41, 3.868, 11.557], [0.839, 6.455, 9.424], [9.095, 1.386, 9.819], [5.764, 6.296, 15.577], [2.098, 10.256, 11.6], [7.872, 6.982, 7.342], [10.147, 10.115, 5.24], [5.003, 0.852, 5.005], [6.35, 9.365, 11.678], [0.261, 7.962, 9.455], [0.218, 3.897, 7.26], [6.167, 2.397, 10.751], [2.042, 1.396, 11.682], [9.927, 5.966, 5.825], [1.153, 6.205, 7.823], [7.648, 5.225, 10.515], [7.592, 0.254, 5.014], [10.006, 2.617, 17.924], [3.555, 4.084, 7.768], [6.055, 3.79, 11.687], [5.977, 6.853, 11.474], [10.053, 5.111, 15.193], [1.087, 2.458, 10.9], [6.264, 4.364, 6.01], [6.074, 5.322, 10.942], [9.685, 10.385, 9.472], [10.094, 5.659, 10.128], [4.898, 4.13, 8.682], [7.566, 1.674, 10.342], [6.743, 2.852, 5.56], [3.355, 4.049, 6.143], [10.016, 2.009, 11.018], [0.94, 9.397, 7.393], [4.732, 4.597, 5.454], [8.635, 9.6, 5.542], [7.293, 8.378, 9.453], [4.631, 9.644, 21.18], [8.833, 9.216, 17.133], [1.167, 7.5, 15.0], [6.196, 4.432, 18.695], [9.947, 0.808, 16.625], [7.4, 0.897, 22.94], [2.102, 9.642, 20.974], [0.86, 2.644, 22.562], [7.4, 7.9, 22.951], [8.657, 4.474, 19.26], [7.399, 4.393, 22.946], [4.956, 4.398, 22.988], [4.874, 0.569, 16.528], [4.956, 7.892, 22.991], [4.635, 2.646, 21.175], [8.627, 7.881, 19.434], [8.193, 0.87, 19.24], [6.116, 9.543, 17.354], [3.384, 4.377, 19.36], [1.012, 8.05, 18.492], [6.105, 2.644, 22.568], [9.878, 9.643, 21.183], [4.529, 4.022, 17.761], [1.443, 6.047, 13.041], [7.678, 2.769, 18.345], [4.958, 0.896, 22.991], [7.351, 6.153, 20.991], [6.103, 9.644, 22.572], [8.808, 0.199, 14.702], [3.38, 7.892, 19.308], [0.012, 7.836, 16.821], [0.854, 6.144, 22.564], [1.483, 2.476, 18.92], [2.21, 9.746, 18.857], [1.169, 5.974, 16.991], [3.517, 7.894, 21.459], [6.099, 6.145, 22.572], [8.084, 4.078, 16.733], [1.228, 9.599, 12.782], [8.764, 7.896, 21.473], [6.979, 6.521, 14.552], [7.349, 9.646, 20.987], [7.491, 6.182, 18.819], [4.634, 6.146, 21.172], [10.212, 4.398, 22.993], [9.086, 6.47, 17.443], [2.153, 7.897, 22.938], [2.712, 3.906, 14.762], [9.88, 6.148, 21.179], [2.121, 6.076, 18.827], [7.558, 9.462, 18.836], [3.56, 9.641, 17.298], [3.52, 4.395, 21.456], [7.978, 1.53, 16.665], [2.683, 2.851, 17.336], [2.106, 2.647, 20.974], [6.131, 7.826, 19.203], [2.153, 4.391, 22.931], [4.772, 7.926, 17.764], [3.522, 0.894, 21.457], [8.768, 4.396, 21.471], [10.213, 0.896, 22.991], [9.882, 2.648, 21.179], [0.858, 9.642, 22.564], [0.767, 0.536, 18.327], [8.77, 0.896, 21.468], [2.153, 0.892, 22.928], [0.653, 1.919, 15.559], [9.997, 4.648, 17.304], [2.104, 6.151, 20.978], [10.211, 7.892, 22.995], [7.355, 2.65, 20.985], [10.403, 6.336, 13.923], [6.866, 2.74, 14.175], [5.182, 4.757, 15.532], [2.275, 2.462, 15.621], [3.711, 6.006, 17.474], [3.746, 1.546, 15.151], [0.482, 9.042, 14.257], [3.712, 4.922, 12.4], [3.085, 0.994, 19.382], [9.49, 7.959, 14.25], [2.708, 6.009, 15.214], [0.857, 4.47, 18.961], [7.457, 1.308, 14.972], [4.572, 3.258, 13.717], [6.13, 0.128, 15.029], [7.662, 8.881, 15.221], [5.533, 2.176, 17.567], [6.368, 6.659, 17.054], [0.546, 9.678, 15.906], [8.038, 4.543, 14.585]]}, "structure_after_r2SCAN": {"cell_angstrom": [10.5, 10.5, 28.0], "elements": "O O O O Si O O Si Si Si O O Si O O O O Si Si O O O O O Si Si O Si O O O O O Si Si Si O Si Si Si Si O O O O O O Si O O O O O O O O O O Si Si Si O O Si O O Si O O O Si O O O O O Hf O O Hf O O O O Hf O O O O O O O Hf O Hf O Hf O O Hf O O Hf Hf Hf Hf O Hf Hf O O Hf O O Hf O O O O O O Hf Hf O Hf O O O O O Hf Hf Hf O O Hf O Hf O O Hf O O O Al O O Al O O Al O O O Eu O Al Eu O Eu O O O Eu", "tags": "10110100000110001001000101100101011111111000110110010101111011101001000121111222212212211111221112221112111221121212212121112112121222221221122211111111111111111111", "positions_angstrom": [[2.139, 6.15, 10.261], [8.428, 9.501, 7.151], [1.377, 2.444, 9.217], [9.582, 5.445, 12.511], [6.46, 1.243, 5.675], [8.46, 7.557, 11.532], [7.334, 5.438, 5.392], [0.918, 10.482, 6.189], [5.293, 10.36, 7.919], [8.407, 6.592, 5.85], [3.147, 2.494, 5.758], [5.017, 7.104, 15.086], [7.019, 8.068, 10.984], [2.041, 4.934, 5.728], [6.105, 4.55, 7.641], [6.341, 0.931, 7.267], [5.168, 10.362, 9.523], [0.314, 2.493, 8.002], [7.405, 8.448, 7.847], [1.85, 9.939, 9.914], [0.814, 1.424, 6.911], [8.409, 8.034, 5.02], [5.873, 8.886, 7.458], [4.903, 5.284, 9.761], [0.693, 5.272, 6.596], [5.134, 10.27, 11.138], [5.358, 1.333, 11.622], [3.574, 0.929, 5.803], [9.287, 2.164, 8.395], [5.326, 2.714, 9.369], [3.861, 0.274, 7.279], [3.728, 9.769, 11.725], [2.281, 0.068, 5.291], [0.572, 9.5, 9.019], [2.566, 5.285, 11.595], [8.88, 5.995, 11.16], [1.917, 3.805, 11.371], [0.797, 6.483, 9.386], [9.178, 1.441, 9.86], [6.107, 5.889, 15.21], [2.152, 10.18, 11.502], [7.872, 6.982, 7.342], [10.147, 10.115, 5.24], [5.003, 0.852, 5.005], [6.432, 9.441, 11.65], [0.264, 8.001, 9.477], [0.218, 3.897, 7.26], [6.224, 2.375, 10.675], [2.084, 1.315, 11.633], [9.927, 5.966, 5.825], [1.153, 6.205, 7.823], [7.468, 5.321, 10.736], [7.592, 0.254, 5.014], [10.401, 2.398, 17.586], [3.555, 4.084, 7.768], [6.086, 3.705, 11.627], [5.836, 7.02, 11.399], [10.533, 4.831, 14.856], [1.25, 2.454, 10.842], [6.264, 4.364, 6.01], [5.775, 5.377, 11.139], [9.805, 10.451, 9.545], [9.979, 5.711, 9.975], [4.898, 4.13, 8.682], [7.643, 1.66, 10.365], [6.743, 2.852, 5.56], [3.355, 4.049, 6.143], [10.124, 2.178, 11.005], [0.94, 9.397, 7.393], [4.732, 4.597, 5.454], [8.635, 9.6, 5.542], [7.36, 8.417, 9.446], [5.079, 9.399, 20.745], [9.124, 8.972, 16.753], [1.402, 7.315, 14.76], [6.608, 4.209, 18.23], [10.316, 0.593, 16.447], [7.848, 0.653, 22.504], [2.55, 9.397, 20.539], [1.308, 2.399, 22.127], [7.848, 7.655, 22.516], [9.052, 4.228, 18.857], [7.848, 4.148, 22.511], [5.405, 4.153, 22.553], [5.22, 0.299, 16.175], [5.404, 7.647, 22.556], [5.084, 2.401, 20.74], [9.038, 7.645, 19.013], [8.635, 0.614, 18.755], [6.454, 9.302, 17.012], [3.768, 4.095, 18.961], [1.436, 7.834, 18.124], [6.553, 2.4, 22.133], [10.326, 9.399, 20.748], [4.915, 3.728, 17.391], [1.807, 5.942, 12.84], [8.07, 2.544, 17.908], [5.406, 0.652, 22.556], [7.799, 5.908, 20.556], [6.552, 9.399, 22.137], [9.189, -0.202, 14.157], [3.808, 7.678, 18.909], [0.35, 7.632, 16.483], [1.303, 5.9, 22.129], [1.907, 2.288, 18.547], [2.626, 9.51, 18.45], [1.556, 5.752, 16.674], [3.965, 7.65, 21.024], [6.548, 5.9, 22.137], [8.509, 3.804, 16.334], [1.18, 9.472, 12.546], [9.212, 7.651, 21.038], [7.188, 5.929, 14.04], [7.798, 9.401, 20.552], [7.911, 5.924, 18.401], [5.082, 5.902, 20.737], [10.66, 4.153, 22.558], [9.48, 6.199, 17.059], [2.601, 7.653, 22.503], [2.984, 3.636, 14.272], [10.328, 5.903, 20.744], [2.528, 5.855, 18.442], [7.939, 9.204, 18.44], [3.931, 9.343, 16.869], [3.968, 4.151, 21.021], [8.399, 1.26, 16.202], [3.014, 2.685, 16.902], [2.555, 2.402, 20.539], [6.542, 7.518, 18.765], [2.601, 4.147, 22.496], [5.157, 7.652, 17.368], [3.97, 0.65, 21.022], [9.216, 4.152, 21.036], [10.661, 0.651, 22.556], [10.331, 2.403, 20.744], [1.306, 9.397, 22.128], [1.178, 0.341, 18.042], [9.218, 0.651, 21.033], [2.601, 0.648, 22.492], [0.934, 1.663, 15.228], [10.414, 4.41, 16.922], [2.552, 5.906, 20.543], [10.659, 7.648, 22.56], [7.803, 2.406, 20.55], [10.748, 6.23, 13.716], [7.269, 2.335, 13.768], [5.443, 4.399, 15.327], [2.552, 2.235, 15.226], [4.135, 5.778, 17.15], [4.041, 1.272, 14.855], [0.238, 9.188, 13.983], [4.202, 5.174, 12.074], [3.563, 0.746, 18.929], [9.681, 7.697, 14.13], [3.0, 5.811, 14.871], [1.264, 4.242, 18.593], [7.874, 0.91, 14.537], [4.914, 2.925, 13.46], [6.47, -0.168, 14.69], [7.749, 8.408, 14.967], [5.927, 1.908, 17.17], [6.844, 6.448, 16.562], [0.827, 9.501, 15.643], [8.537, 4.117, 14.107]]}, "run_times": ["melt and quench of 2 cells with the learned potential PET-MAD, 64 runs (164 atoms): 2,429 to 6,359 s each on 4 vCPUs (AMD EPYC, Intel Xeon).", "r²SCAN relaxation in VASP, 128 runs (164 atoms): 1,006 to 4,947 s each on 16 vCPUs (AMD EPYC, Intel Xeon).", "HSE06 single point in VASP, 4 runs (164 atoms): 1,212 to 1,855 s each on 16 vCPUs (AMD EPYC)."]}